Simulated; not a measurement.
{"formula": "HfTi2Ga2", "space_group": "P4/mbm", "property": "altermagnetism and spin splitting", "method": {"name": "r²SCAN", "program": "dft", "known_error": "Its classing of a given order agreed with a second analysis for all 137 antiferromagnets in our tests, so it is as sure as the calculated order and structure."}, "notes": ["In the calculated order, spins are opposed in all of the Ti–Ti pairs at 3.28 Å and in none at 3.62 Å. The real crystal's pattern can be another.", "The values leave out spin–orbit coupling.", "The remaining notes are on the crystal's structure and ground state.", "r²SCAN can give a metal moments that are too large, or that the real one lacks, and can choose the wrong order."], "structure": {"cell": {"a": 7.247, "c": 3.278}, "sites": [["Hf", "2a", 0, 0, 0], ["Ti", "4h", 0.1767, 0.6767, 0.5], ["Ga", "4g", 0.3775, 0.8775, 0]], "relaxed_in": "r²SCAN", "starting_structure": "a calculated one from the Alexandria database"}, "values": {"is_altermagnet": false, "largest_spin_moment_within_a_sphere_μB": 0.7}, "ground_state": {"method": "r²SCAN", "program": "dft", "energy_above_hull_meV_per_atom": 63, "magnetic_order": "antiferromagnetic"}, "notes_on_the_results": {"notes": ["It isn't an altermagnet, since a translation takes one spin's atoms to the other's, which makes the two spins' bands the same at every k-point. None of the orders that were searched is one."]}}